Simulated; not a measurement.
{"material": "3 layers of H-MoTe₂, stacked as AbA CaC AbA", "series": ["3 layers of H-MoTe₂: the stacking changes", "H-MoTe₂ in alternating (ABA) stacking: the number of layers changes"], "method": "Plane-wave PAW DFT in VASP, with static nuclei and a dipole correction, for a free-standing stack. It's relaxed in r²SCAN+rVV10 at 380 eV and 12×12 k-points, and again in each of rev-vdW-DF2, optB86b-vdW and LDA, on that method's own lattice. The lattice is the lone layer's. HSE06-D3(BJ) gives single points on the r²SCAN+rVV10 structures, at 350 eV and 9×9 k-points. Levels are generalised Kohn–Sham ones, on the mesh and the lines of symmetry, or for HSE06 on its mesh and at the main method's edges and valleys. Spin–orbit coupling is left out unless it's named, and starts with spin were tried in r²SCAN+rVV10. Each layer's type of structure is assumed, and it may never have been made in that form. The stacking is chosen, and keeps its threefold symmetry. It needn't be the lowest. The FFT grids are set by hand, so that compared runs share them, and VASP warns wherever one is under its accurate size.", "definitions": "A stacking's letters are its planes' sites from the bottom, with capitals for the anions and a space between layers. Two layers are parallel if the sites run the same way from the first plane of each to its second. The binding energy is against the layers alone on the same lattice, per area of one interface, and a spacing is between the facing planes of atoms. The potential's step is the electrostatic potential in the vacuum above less that below, and so is positive where the dipole points up. An electron's vacuum level is that much higher below than above. The polarisation is the dipole per area, which is ε₀ times the step. The moved electrons are those that cross the middle of a gap as the layers are put together.", "known_errors": ["Against measurements, r²SCAN+rVV10's mean absolute error, as a share of their mean, is 16% for the steps of BN's and four dichalcogenides' parallel stacks of 2 to 6 layers (chiefly Wang et al., arXiv:2108.07659, and Cao et al., arXiv:2407.20303; 14 values, mostly too low; 18% in changes between like cases, with 13 of 16 the right way; mark met); 0.3% for hexagonal layers' lattice constants, against their bulk crystals' (11 values, mostly too high; 2.2% in changes between like cases, with 53 of 53 the right way; mark met); 1.6% for the distances between layers' middles, against their bulk crystals' (13 values, mostly too high; 3.4% in changes between like cases, with 67 of 67 the right way; mark met). The marks are our own, and were set beforehand.", "r²SCAN+rVV10's steps are 10% off measured ones in bilayers and 20% in thicker stacks, for BN and dichalcogenides. It puts MoS₂'s above those of WS₂, MoSe₂ and WSe₂, where the one study of all four puts it lowest.", "The LDA has no long-range dispersion. Its binding energies in an early sample of bilayers differ from r²SCAN+rVV10's by 34% (144 cases, mostly below, and 50% at worst).", "Band edges and gaps weren't checked against measurements. These methods' gaps, HSE06's included, are usually under a free layer's quasiparticle gap."], "layers": [{"layer": "H-MoTe₂", "structure": "trigonal prismatic (H)", "r²SCAN+rVV10": {"own_lattice_constant_A": 3.536, "strain_percent": 0.0, "size_of_its_own_step_V": 0.0}}], "each_layer_against_the_one_below": ["parallel", "parallel"], "lattice_constant_A": {"r²SCAN+rVV10": 3.536, "LDA": 3.465}, "spacings_from_the_bottom_A": {"r²SCAN+rVV10": [3.568, 3.568], "LDA": [3.339, 3.339]}, "potential's_step_mV": {"r²SCAN+rVV10": 0.0, "LDA": 0.0, "HSE06-D3(BJ)": 0.0}, "methods_agree_on_its_sign": "too small to tell", "polarisation_pC_per_m": {"r²SCAN+rVV10": 0.0, "LDA": 0.0, "HSE06-D3(BJ)": 0.0}, "rise_of_the_mean_potential_at_the_atoms_from_each_layer_to_the_next_mV": {"r²SCAN+rVV10": [55.0, -55.0], "LDA": [75.1, -75.1], "HSE06": [56.9, -56.9]}, "electrons_moved_up_across_each_gap_1e12_per_cm2": {"r²SCAN+rVV10": [-1.65, 1.65]}, "gap_eV": {"r²SCAN+rVV10": 1.089, "LDA": 0.862, "HSE06": 1.422}, "valence_and_conduction_edges_against_the_vacuum_above_eV": {"r²SCAN+rVV10": [-5.052, -3.963], "LDA": [-5.06, -4.198], "HSE06": [-5.201, -3.779]}, "their_places": {"r²SCAN+rVV10": ["Γ, with 22%, 57% and 22% on the layers from the bottom", "0.60 of the way from Γ to K, with 22%, 57% and 22% on the layers from the bottom"], "HSE06": ["K, with 49%, 1% and 49% on the layers from the bottom", "0.60 of the way from Γ to K, with 22%, 56% and 22% on the layers from the bottom"]}, "r²SCAN+rVV10_structure": {"cell_A": [[3.0624, -1.7681, 0.0], [3.0624, 1.7681, 0.0], [0.0, 0.0, 32.0]], "fractional_positions": {"Te": "0.0000 0.0000 0.2199; 0.0000 0.0000 0.3323; 0.6667 0.6667 0.4438; 0.6667 0.6667 0.5562; 0.0000 0.0000 0.6677; 0.0000 0.0000 0.7801", "Mo": "0.3333 0.3333 0.2761; 0.0000 0.0000 0.5000; 0.3333 0.3333 0.7239"}}, "run_times": ["r²SCAN+rVV10 relaxation in VASP, 3 runs (3 atoms): 48 to 120 s each on 8 vCPUs (AMD EPYC, Intel Xeon).", "r²SCAN+rVV10 relaxation in VASP (9 atoms): 251 s on 16 vCPUs (Intel Xeon).", "r²SCAN+rVV10 single point and bands in VASP (9 atoms): 208 s on 16 vCPUs (AMD EPYC).", "rev-vdW-DF2 relaxation in VASP, 3 runs (3 to 9 atoms): 64 to 295 s each on 8 vCPUs (AMD EPYC).", "rev-vdW-DF2 single point and bands in VASP (9 atoms): 128 s on 16 vCPUs (AMD EPYC).", "rev-vdW-DF2 single point and bands with spin–orbit coupling in VASP (9 atoms): 341 s on 32 vCPUs (AMD EPYC).", "optB86b-vdW relaxation in VASP, 3 runs (3 to 9 atoms): 65 to 288 s each on 8 vCPUs (AMD EPYC).", "optB86b-vdW single point and bands in VASP (9 atoms): 200 s on 16 vCPUs (AMD EPYC).", "LDA relaxation in VASP, 3 runs (3 to 9 atoms): 40 to 226 s each on 8 vCPUs (AMD EPYC).", "LDA single point and bands in VASP (9 atoms): 86 s on 16 vCPUs (AMD EPYC).", "r²SCAN+rVV10 single points with spin in VASP (9 atoms): 472 s on 16 vCPUs (AMD EPYC).", "r²SCAN+rVV10 single points of the layers, together and alone, in VASP (9 atoms): 195 s on 16 vCPUs (Intel Xeon).", "HSE06-D3(BJ) single point in VASP (9 atoms): 3,312 s on 32 vCPUs (AMD EPYC)."]}